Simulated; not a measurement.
{"formula": "La2Mg2Al15", "space_group": "R-3m", "property": "Bader charges", "method": {"name": "r²SCAN, with Bader's analysis of the density", "program": "our DFT code", "known_error": "In our tests on over 100 crystals, our DFT code's and VASP's mean charges of an element differed by 0.01 e in the median, and by about 0.3 e at most, in perchlorates, where our DFT code's match a calculation with all the electrons."}, "notes": ["Sites are numbered by element in the order of the structure's list, and are given only where an element's atoms differ by 0.05 e or more.", "A Bader charge is not an oxidation state: in a salt it's usually smaller, and in an alloy it also counts how the atoms share the space.", "Our own script averages the atoms' charges, and gives any maximum of the density on a bond between two like atoms of a non-metal or metalloid to those atoms.", "Electrons between the atoms, as in an electride, count as an atom's unless the density has a maximum there."], "values": {"mean_charges_e": {"La": 1.3, "Mg": 1.52, "Al": -0.37}, "charges_of_unlike_sites_e": {"Al1": -0.62, "Al2": -0.35, "Al3": -0.28}, "mean_basin_volumes_Å3": {"La": 23.6, "Mg": 6.4, "Al": 19.9}, "electrons_outside_the_atoms_per_formula_unit": 0.05}, "structure": {"cell": {"a": 9.483, "c": 13.825}, "sites": [["La", "6c", 0, 0, 0.3475], ["Mg", "6c", 0, 0, 0.1024], ["Al", "9d", 0.5, 0, 0.5], ["Al", "18f", 0.2931, 0, 0], ["Al", "18h", 0.1651, 0.8349, 0.4851]], "relaxed_in": "r²SCAN", "starting_structure": "a calculated one from the Alexandria database"}, "ground_state": {"method": "r²SCAN", "program": "our DFT code", "energy_above_hull_meV_per_atom": 6, "magnetic_order": "none"}, "notes_on_the_results": {"notes": ["The density has maxima away from the nuclei, whose 0.05 electrons per formula unit belong to no atom."]}, "run_times": {"this_property": ["Our DFT code, r²SCAN single point with Bader charges (19 atoms, 7×7×7 k-mesh): 15 s on 16 vCPUs (AMD EPYC)."]}}